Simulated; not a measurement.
{"formula": "NaBa3Os2O9", "space_group": "P6_3/mmc", "property": "Bader charges", "method": {"name": "r²SCAN, with Bader's analysis of the density", "program": "our DFT code", "known_error": "In our tests on over 100 crystals, our DFT code's and VASP's mean charges of an element differed by 0.01 e in the median, and by about 0.3 e at most, in perchlorates, where our DFT code's match a calculation with all the electrons."}, "notes": ["A Bader charge is not an oxidation state: in a salt it's usually smaller, and in an alloy it also counts how the atoms share the space.", "Our own script averages the atoms' charges, and gives any maximum of the density on a bond between two like atoms of a non-metal or metalloid to those atoms.", "Electrons between the atoms, as in an electride, count as an atom's unless the density has a maximum there.", "The values leave out spin–orbit coupling.", "The remaining notes are on the crystal's structure and ground state.", "A real form can lie above another if it is made at high pressure or temperature. DFT can also misrank two forms, as r²SCAN puts rutile above anatase, and hcp Co above bcc.", "Without a U, r²SCAN can turn an insulating oxide or halide with moments into a metal.", "The magnetic orders were compared without spin–orbit coupling, which is strong on Os, and can change which is lowest.", "r²SCAN can give a metal moments that are too large, or that the real one lacks, and can choose the wrong order."], "caution": "The crystal's structure or ground state is in some doubt; see the notes after the results.", "values": {"mean_charges_e": {"Na": 0.88, "Ba": 1.63, "Os": 2.29, "O": -1.15}, "mean_basin_volumes_Å3": {"Na": 7.0, "Ba": 22.9, "Os": 10.0, "O": 13.3}}, "structure": {"cell": {"a": 5.9, "c": 14.281}, "sites": [["Na", "2a", 0, 0, 0], ["Ba", "2b", 0, 0, 0.25], ["Ba", "4f", "1/3", "2/3", 0.0883], ["Os", "4f", "1/3", "2/3", 0.6624], ["O", "6h", 0.5082, 0.0164, 0.25], ["O", "12k", 0.18, 0.36, 0.5913]], "relaxed_in": "r²SCAN", "starting_structure": "a measured one from the Crystallography Open Database"}, "ground_state": {"method": "r²SCAN", "program": "our DFT code", "energy_above_hull_meV_per_atom": 14, "magnetic_order": "ferromagnetic"}, "notes_on_the_results": {"notes": ["The remaining notes are on the crystal's structure and ground state.", "The crystal lies 14 meV per atom above another structure of this formula, one from Alexandria in space group P-3m1.", "The Os ions lie on a symmetry axis and, by a rough count from the net moment, may have their d level partly filled. Uniform strains that split it led to no clearly lower state, but no run started from a Jahn–Teller distortion that alternates from ion to ion. So r²SCAN could have missed a gap that needs such a distortion, or an order of the orbitals or charges.", "The ground state's Fermi level lies about 0.3 eV below a gap of about 0.6 eV, with 2 holes between them for every 30 atoms.", "Spin–orbit coupling takes the ground state's density of states at the Fermi level from 0.31 to 0.38 per eV per atom."]}, "run_times": {"this_property": ["Our DFT code, r²SCAN single point with Bader charges (30 atoms, 576 k-points, spin-polarised): 88 s on 16 vCPUs (AMD EPYC)."]}}